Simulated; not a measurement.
{"material": "amorphous SiO₂/largely crystalline HfO₂ with an oxide layer of 50% Gd and 50% Zr", "family": "dipole layers between amorphous silica and largely crystalline hafnia", "design": {"dopant": "Gd", "codopant": "Zr", "share": 50}, "added_cations_1e14_per_cm2": {"Gd": 3.63, "Zr": 3.63}, "method": "Learned potentials made this structure. NEP89 quenched the two films, and PET-MAD relaxed them, and then, with every mass set to 25 u, melted the middle of the stack at 5000 K, held it at 3200 K for 4.5 ps, cooled it to 1400 K in 9 ps and then to 100 K, and relaxed it. r²SCAN in VASP at 420 eV (PAW, Γ point, dipole correction) then relaxed it for up to 12 steps, towards 0.12 eV/Å. Atoms tagged 0 stayed where the potentials put them, and those tagged 2 moved as one body. A threshold shift is the vacuum step of a blank, which is the same stack with a layer of HfO₂, less this stack's. The learned potential is poor for open 4f shells, so it melted Y in place of Gd, and only the DFT relaxation tells the two apart. There Gd is trivalent, with its 4f electrons held in the core, so their levels are left out of the gap. Our DFT code has no PAW file of Eu, Gd or Yb with 4f in the core, so VASP calculated these cells. The undoped ones are our DFT code's.", "check_against_measurements": "This method missed its check: for six elements, differences between mean shifts were 0.32 V off, where 0.25 was allowed and predicting no change gives 0.44. That supports a large change's direction, and not its size. The other quantities are unchecked. Measured with Gd alone, in other stacks: about −0.35 V from a cap of unknown dose, though +0.11 V without the gate's silicon overlayer (Caraveo-Frescas et al., Applied Physics Letters, 2012). No measured shift was compared for Zr.", "limits": "There is no silicon channel, gate metal or fixed charge, and the layer was put at the interface by hand. The potentials have no explicit long-range electrostatics. PET-MAD's energies favour large dipoles more than r²SCAN's do, so it probably exaggerates differences between layers. The slab's free faces can set its gap. The melt's height is fixed by an assumed volume for each oxide, which the added thickness mostly repeats.", "note": "This is one small glass. Its step scatters from glass to glass by 0.6 to 1.2 V, depending on the layer, so only the mean of many is a prediction. A state's shares are of its weight inside VASP's PAW spheres, and another division would give other shares.", "zero_of_the_shifts": "The blank only adds HfO₂ to HfO₂, which should shift nothing, yet its vacuum step lies 0.26 ± 0.05 V from that of the stack with no layer, for an unknown cause. So the zero of these shifts is unsure by about that much, and those from the blank were mostly more negative than the measured ones. This layer's mean shift is negative from the blank and positive from the stack with no layer, so the calculation doesn't show which way it moves a threshold.", "threshold_shift_of_all_cells_V": {"mean": -0.202, "standard_error": 0.063, "cells": 128, "mean_from_the_stack_with_no_layer": 0.063}, "r2SCAN": {"vacuum_step_hafnia_less_silica_eV": -0.892, "slab_gap_eV": 4.033, "highest_filled_state_shares": {"O": 0.94, "Si": 0.0, "Hf": 0.04, "Zr": 0.0, "Gd": 0.02}, "lowest_empty_state_shares": {"O": 0.14, "Si": 0.01, "Hf": 0.1, "Zr": 0.73, "Gd": 0.01}, "threshold_shift_V": -0.81, "largest_force_left_eV_per_angstrom": 0.148, "dopants": {"Gd": {"effective_coordination_number": 5.23, "oxygen_bond_angstrom": 2.247, "share_of_its_oxygens_on_Si": 0.37, "share_of_its_oxygens_on_Hf": 0.74}, "Zr": {"effective_coordination_number": 4.69, "oxygen_bond_angstrom": 2.05, "share_of_its_oxygens_on_Si": 0.59, "share_of_its_oxygens_on_Hf": 0.47}}, "Si_O_Si_bridges": 39, "oxygens_on_one_Si": 19, "O_O_bonds": 0}, "structure_from_the_learned_potentials": {"cell_angstrom": [10.5, 10.5, 29.0], "elements": "O O O O O Si Si Si Si O Si Si O O O O O O O O Si Si O O Si Si O O O O Si O O Si Si O O Si O O Si Si Si Si O Si O O O O O O Si Si O O O Si O O O O O Si O O O O O Si O O Hf O Hf Hf Hf Hf O O O O O O O O O O O Hf O O O O O O O O O O O O O O Hf Hf Hf O O O O O Hf Hf Hf O O O O O Hf Hf Hf Hf Hf Hf O Hf O Hf Hf O O O O O Hf Hf O O Hf O O O Zr O Gd O O Zr O O O O O Gd O O Zr Gd O O Zr Gd O O", "tags": "0110100111100100111001010110001111000011111110111000011100000000001110012211112111212112212221211212122112122121212112121221222211221111212221121111111111111111111111", "positions_angstrom": [[1.5, 6.109, 8.498], [9.46, 4.449, 11.788], [0.078, 9.507, 16.221], [9.453, 1.032, 5.171], [2.972, 7.652, 12.392], [4.208, 8.184, 6.176], [9.647, 2.476, 5.966], [1.768, 6.981, 13.309], [0.015, 8.09, 15.455], [3.682, 9.311, 10.337], [8.327, 4.408, 9.282], [3.072, 6.487, 8.365], [7.533, 4.379, 7.868], [1.564, 3.989, 16.117], [8.498, 3.562, 5.553], [2.8, 2.696, 7.49], [2.294, 1.566, 9.8], [0.936, 6.062, 12.319], [5.768, 3.136, 16.163], [9.347, 2.106, 7.529], [7.524, 4.675, 6.281], [0.498, 4.497, 12.175], [7.769, 8.031, 7.61], [2.268, 0.998, 15.479], [6.704, 9.218, 7.64], [10.459, 6.451, 8.75], [1.517, 3.84, 11.053], [3.265, 4.152, 5.406], [8.193, 6.123, 5.897], [9.105, 8.671, 5.37], [1.646, 2.211, 11.15], [1.682, 5.31, 18.12], [9.036, 0.45, 9.682], [6.158, 7.291, 12.804], [9.963, 10.041, 5.683], [0.976, 9.902, 5.163], [5.645, 8.907, 6.455], [2.952, 1.328, 8.355], [5.634, 0.361, 11.151], [0.702, 3.715, 13.568], [5.238, 2.759, 14.7], [3.818, 7.84, 11.012], [9.084, 1.718, 10.738], [2.015, 5.55, 16.288], [9.87, 7.373, 9.92], [2.338, 2.895, 5.934], [8.133, 1.515, 12.001], [3.578, 6.71, 9.896], [7.459, 5.401, 10.228], [3.351, 7.867, 7.529], [0.69, 3.065, 5.802], [9.98, 10.101, 7.305], [4.397, 5.188, 6.044], [4.934, 10.248, 9.844], [6.029, 9.156, 9.137], [5.423, 7.74, 11.419], [5.934, 4.643, 5.841], [2.359, 10.478, 5.778], [3.961, 5.355, 7.613], [3.424, 9.337, 5.356], [2.252, 0.192, 7.41], [2.692, 1.472, 5.184], [4.458, 0.77, 8.619], [8.807, 7.499, 6.503], [10.143, 7.243, 7.366], [4.354, 6.725, 5.429], [0.815, 8.075, 14.033], [9.777, 4.986, 8.849], [8.422, 2.918, 9.876], [9.003, 0.622, 8.086], [7.481, 0.161, 7.657], [0.741, 6.755, 16.293], [4.012, 5.023, 23.408], [5.162, 3.272, 23.833], [5.569, 10.378, 18.599], [5.89, 3.155, 18.146], [0.209, 6.77, 18.544], [0.385, 10.477, 17.987], [10.412, 3.282, 23.837], [1.562, 6.802, 20.221], [4.155, 10.237, 20.133], [1.878, 3.341, 20.002], [2.72, 3.279, 23.784], [8.916, 7.719, 15.247], [5.482, 5.023, 22.019], [9.478, 6.541, 20.081], [1.154, 8.557, 18.413], [5.481, 8.525, 22.016], [10.408, 10.28, 23.832], [4.471, 6.781, 14.995], [7.966, 10.279, 23.782], [8.008, 8.529, 21.825], [5.483, 1.526, 22.014], [7.108, 4.933, 17.909], [2.717, 10.276, 23.779], [5.797, 10.137, 16.425], [7.004, 1.416, 18.159], [2.761, 1.531, 21.824], [4.914, 1.146, 14.433], [2.759, 8.53, 21.82], [9.414, 10.231, 19.319], [5.159, 10.275, 23.829], [5.157, 6.773, 23.831], [1.674, 1.576, 18.133], [2.931, 5.244, 19.76], [1.347, 10.281, 22.306], [2.91, 1.408, 19.73], [8.01, 5.027, 21.827], [10.408, 6.778, 23.833], [3.576, 9.662, 17.812], [7.965, 6.782, 23.782], [9.58, 3.28, 19.828], [6.6, 3.275, 22.307], [8.374, 1.494, 19.609], [1.35, 3.282, 22.308], [1.552, 10.402, 20.115], [6.831, 6.514, 20.13], [8.012, 1.531, 21.826], [4.547, 4.492, 18.918], [7.969, 3.279, 23.784], [0.449, 3.292, 18.255], [4.01, 8.524, 23.405], [9.26, 8.528, 23.41], [8.275, 4.959, 19.723], [6.596, 6.775, 22.308], [9.263, 5.028, 23.411], [2.716, 6.78, 23.775], [4.015, 1.525, 23.408], [3.932, 7.043, 19.557], [8.29, 5.907, 16.437], [6.598, 10.276, 22.307], [0.231, 8.53, 22.02], [4.46, 1.762, 18.501], [6.92, 10.408, 20.196], [3.597, 6.011, 16.655], [6.943, 3.26, 20.058], [9.264, 1.53, 23.411], [2.802, 8.707, 19.644], [0.233, 1.534, 22.02], [2.761, 5.025, 21.822], [1.345, 6.779, 22.304], [8.944, 7.491, 17.749], [6.372, 8.562, 18.331], [0.231, 5.029, 22.018], [2.164, 2.649, 14.358], [7.557, 10.275, 14.161], [7.684, 4.683, 12.845], [3.539, 8.497, 15.122], [5.842, 8.349, 13.988], [3.764, 10.27, 15.861], [9.641, 4.949, 17.826], [6.315, 6.886, 16.095], [2.483, 6.07, 14.506], [3.91, 3.615, 14.418], [5.514, 5.922, 13.391], [7.812, 7.481, 10.26], [0.106, 1.713, 11.216], [2.413, 1.803, 12.499], [6.512, 0.901, 12.912], [8.105, 8.414, 19.639], [9.719, 1.752, 17.818], [6.368, 2.917, 13.503], [7.13, 8.957, 15.513], [5.543, 6.543, 18.272], [7.688, 7.075, 12.409], [8.37, 4.932, 14.823]]}, "structure_after_r2SCAN": {"cell_angstrom": [10.5, 10.5, 29.0], "elements": "O O O O O Si Si Si Si O Si Si O O O O O O O O Si Si O O Si Si O O O O Si O O Si Si O O Si O O Si Si Si Si O Si O O O O O O Si Si O O O Si O O O O O Si O O O O O Si O O Hf O Hf Hf Hf Hf O O O O O O O O O O O Hf O O O O O O O O O O O O O O Hf Hf Hf O O O O O Hf Hf Hf O O O O O Hf Hf Hf Hf Hf Hf O Hf O Hf Hf O O O O O Hf Hf O O Hf O O O Zr O Gd O O Zr O O O O O Gd O O Zr Gd O O Zr Gd O O", "tags": "0110100111100100111001010110001111000011111110111000011100000000001110012211112111212112212221211212122112122121212112121221222211221111212221121111111111111111111111", "positions_angstrom": [[1.5, 6.109, 8.498], [9.523, 4.55, 11.699], [0.161, 9.697, 16.082], [9.453, 1.032, 5.171], [3.083, 7.706, 12.383], [4.208, 8.184, 6.176], [9.647, 2.476, 5.966], [1.822, 7.085, 13.237], [0.076, 8.275, 15.336], [3.706, 9.338, 10.319], [8.314, 4.455, 9.289], [3.072, 6.487, 8.365], [7.533, 4.379, 7.868], [1.632, 4.167, 16.076], [8.498, 3.562, 5.553], [2.8, 2.696, 7.49], [2.299, 1.576, 9.796], [1.024, 6.151, 12.234], [5.822, 3.376, 16.052], [9.347, 2.106, 7.529], [7.524, 4.675, 6.281], [0.555, 4.596, 12.102], [7.769, 8.031, 7.61], [2.223, 1.157, 15.496], [6.704, 9.218, 7.64], [10.469, 6.463, 8.753], [1.566, 3.89, 11.007], [3.265, 4.152, 5.406], [8.193, 6.123, 5.897], [9.105, 8.671, 5.37], [1.654, 2.259, 11.123], [1.834, 5.558, 18.007], [9.036, 0.48, 9.683], [6.242, 7.449, 12.793], [9.963, 10.041, 5.683], [0.976, 9.902, 5.163], [5.645, 8.907, 6.455], [2.952, 1.328, 8.355], [5.68, 0.384, 11.144], [0.737, 3.845, 13.521], [5.254, 2.953, 14.612], [3.889, 7.87, 10.981], [9.075, 1.76, 10.734], [2.12, 5.74, 16.189], [9.928, 7.406, 9.92], [2.338, 2.895, 5.934], [8.163, 1.514, 12.015], [3.611, 6.726, 9.887], [7.464, 5.496, 10.203], [3.351, 7.867, 7.529], [0.69, 3.065, 5.802], [9.98, 10.101, 7.305], [4.397, 5.188, 6.044], [4.961, 10.274, 9.846], [6.037, 9.172, 9.13], [5.492, 7.799, 11.381], [5.934, 4.643, 5.841], [2.359, 10.478, 5.778], [3.961, 5.355, 7.613], [3.424, 9.337, 5.356], [2.252, 0.192, 7.41], [2.692, 1.472, 5.184], [4.458, 0.77, 8.619], [8.807, 7.499, 6.503], [10.143, 7.243, 7.366], [4.354, 6.725, 5.429], [0.872, 8.21, 13.91], [9.766, 5.009, 8.837], [8.379, 2.969, 9.907], [9.003, 0.622, 8.086], [7.481, 0.161, 7.657], [0.838, 6.963, 16.196], [4.238, 5.3, 23.264], [5.388, 3.549, 23.689], [5.732, 10.687, 18.466], [6.053, 3.429, 18.023], [0.39, 7.025, 18.416], [0.562, 10.764, 17.766], [10.638, 3.558, 23.693], [1.747, 7.067, 20.084], [4.345, 10.483, 19.982], [2.075, 3.614, 19.882], [2.946, 3.556, 23.64], [8.988, 7.883, 15.139], [5.709, 5.3, 21.875], [9.677, 6.779, 19.949], [1.256, 8.845, 18.311], [5.708, 8.802, 21.872], [10.635, 10.557, 23.688], [4.532, 6.957, 14.914], [8.193, 10.556, 23.638], [8.235, 8.805, 21.681], [5.709, 1.803, 21.87], [7.282, 5.164, 17.795], [2.943, 10.553, 23.635], [5.789, 10.458, 16.324], [7.178, 1.707, 18.02], [2.987, 1.808, 21.68], [4.864, 1.348, 14.368], [2.986, 8.807, 21.676], [9.626, 10.567, 19.14], [5.385, 10.552, 23.685], [5.383, 7.05, 23.688], [1.844, 1.838, 18.05], [3.103, 5.508, 19.628], [1.574, 10.558, 22.162], [3.086, 1.659, 19.617], [8.236, 5.304, 21.683], [10.634, 7.054, 23.689], [3.646, 9.925, 17.729], [8.192, 7.058, 23.638], [9.751, 3.529, 19.676], [6.827, 3.552, 22.163], [8.559, 1.78, 19.458], [1.577, 3.558, 22.164], [1.754, 10.661, 20.026], [7.04, 6.817, 19.99], [8.238, 1.808, 21.682], [4.733, 4.764, 18.824], [8.195, 3.556, 23.64], [0.633, 3.537, 18.096], [4.236, 8.801, 23.261], [9.486, 8.805, 23.266], [8.476, 5.218, 19.597], [6.823, 7.052, 22.164], [9.489, 5.304, 23.267], [2.942, 7.057, 23.631], [4.241, 1.802, 23.264], [4.082, 7.322, 19.413], [8.469, 6.101, 16.326], [6.824, 10.553, 22.163], [0.458, 8.807, 21.876], [4.652, 2.033, 18.422], [7.106, 10.681, 20.037], [3.711, 6.175, 16.55], [7.128, 3.533, 19.929], [9.49, 1.807, 23.267], [2.937, 8.973, 19.52], [0.459, 1.811, 21.877], [2.987, 5.302, 21.678], [1.572, 7.056, 22.16], [9.113, 7.699, 17.609], [6.682, 8.918, 17.993], [0.458, 5.306, 21.874], [2.194, 2.779, 14.306], [7.586, 10.445, 14.251], [7.733, 4.789, 12.795], [3.598, 8.655, 15.079], [5.91, 8.543, 13.932], [3.794, 10.455, 15.767], [9.803, 5.196, 17.706], [6.41, 7.081, 15.977], [2.529, 6.206, 14.458], [3.917, 3.798, 14.321], [5.598, 6.073, 13.375], [7.862, 7.607, 10.252], [0.104, 1.796, 11.175], [2.412, 1.864, 12.486], [6.53, 0.957, 12.941], [8.358, 8.721, 19.479], [9.907, 2.035, 17.618], [6.389, 3.02, 13.416], [7.157, 9.122, 15.632], [5.742, 6.828, 18.182], [7.769, 7.21, 12.403], [8.491, 5.054, 14.762]]}, "run_times": ["melt and quench of 2 cells with the learned potential PET-MAD, 64 runs (166 atoms): 2,068 to 4,930 s each on 4 vCPUs (AMD EPYC, Intel Xeon).", "r²SCAN relaxation in VASP, 128 runs (166 atoms): 1,004 to 11,550 s each on 16 vCPUs (AMD EPYC, Intel Xeon).", "HSE06 single point in VASP, 4 runs (166 atoms): 1,607 to 2,056 s each on 16 vCPUs (AMD EPYC, Intel Xeon)."]}